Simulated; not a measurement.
{"case": "Al in place of Si at the interface of TiN(001) on Si(001)", "method": "The results below are calculated by density functional theory, and not measured. Each follows the name of its functional. The learned potential PET-MAD relaxed 184 starting structures. From its lowest and displacements of the best, r²SCAN in our DFT code (PAW, 500 eV, Gaussian smearing of 0.1 eV) relaxed 21 to 0.02 eV/Å on a shifted 3×3 k-mesh, and gave the listed sites' values on 5×5. The slab has a dipole correction. Its two ends are held, at the distance that PET-MAD's relaxation or else the clean cell gave, unless r²SCAN's stress across it was over 0.3 GPa and so reset that. HSE06, also in our DFT code, ran on the whole cell at r²SCAN's structures. Its value is its difference from r²SCAN on 2×2, added to r²SCAN's. Taking that on 2×2 with another shift instead moves the energies and shifts that are given by up to 0.04 eV. For 3 of HSE06's sites our DFT code warned that a state with a gap or unpaired electrons might lie lower, which wasn't pursued. Band edges are the bulk crystal's in the same functional, placed in the cell by the potential at its atoms. For the lower density, only each region's lowest site, and any undistorted rival of a distorted one, were relaxed again by r²SCAN in a wider cell, with spin where they had it and values on 3×3. The meshes leave a change of under about 0.03 eV between the densities unresolved. A site has spin only where a moment is given. Nothing has spin–orbit coupling.", "check_against_measurements": "This method failed its check against measurements: r²SCAN missed 14 segregation and partition energies at silicides and germanides by 0.46 eV (root mean square), against 0.28 eV for guessing zero, though nearly all of those rest on one study each and about half weren't at equilibrium. Its shifts at the lowest site missed 22 measured changes in the effective barrier, mostly at unknown densities of dopant, by 0.26 eV, against 0.29 eV for guessing no change, and had the right sign for only 11 of the 15 that were 0.1 eV or more. No measurement tested the segregation energy from the semiconductor's interior, which site is lowest, the barriers themselves, or any value in HSE06 or at the lower density.", "numerical_checks": "In 24 cases at contacts, r²SCAN single points in VASP came within 0.08 eV of our DFT code's for one segregation energy each and any shift, and a finer k-mesh moved those by up to 0.04 eV. A longer search found no lower site for that energy but for a form of Se in Si that only a dense sheet can take. A slab thinner by a fifth moved four dopants' energies at one contact by up to 0.07 eV from the semiconductor's interior and 0.13 eV from the metal's.", "limits": "This is one ordered interface at 0 K, with one dopant atom in each cell. It has no steps, dislocations, vacancies, clusters or second phases, which can dominate a real sample, and nothing tests whether so much of the dopant would dissolve.", "interface": "Calculated figures here are r²SCAN's, unless another method is named. TiN (rock salt, space group Fm-3m, with a = 4.23 Å before straining) is laid with its (001) face on Si(001), and its [1 0 0] direction along the semiconductor's [3 1 0]. The semiconductor has r²SCAN's own lattice, and the contact is strained to fit it, by +1.7% both along that direction and across it. That leaves it under a mean tension of 7.1 GPa, which a relaxed film lacks. That stress lowers a dopant's energy inside the contact by about 0.22 eV for each 5 Å³ that it adds, and does the opposite for one that shrinks the crystal. This orientation was picked because it fits a small cell, and needn't be the one in which a real film grows. The Si ends in a plane of 5 Si, with 2 bonds between those atoms. The next plane has 8 Ti and 8 N, and the one over it 8 Ti and 8 N. The bonds from the semiconductor to the contact, up to 1.2 times the sum of the covalent radii, are 6 Si–Ti of 2.56 to 2.91 Å and 2 Si–N of 1.84 to 1.86 Å. The slab has 30 Å of the semiconductor under 15 Å of the contact. The contact's far face is held on the strained crystal's sites, and is bare. Hydrogen closes every bond of the semiconductor's far face. The learned potential PET-MAD searched over where the contact begins and how the two lie, and r²SCAN relaxed 2 of its lowest structures. The lowest of those was taken. Short anneals with that potential then found no lower arrangement of the same atoms, and in r²SCAN another is only 0.18 eV higher. The search may have missed a lower structure, and kept only abrupt ones, so any mixing or further reaction of the two crystals is left out. The structure wasn't compared with a measured one.", "definitions": "The segregation energy is that of the cell with Al on the lowest site found at the interface, less that with it on the lowest found in one side's interior, both in place of Si. It is negative where the dopant prefers the interface, which reaches from about 4.0 Å under the boundary to 4.3 Å over it. The boundary is the height at which Si, below, meets TiN. The energies in sites count from that lowest site at the interface. Every cell is neutral and has one dopant, so in an interior too the dopants form a sheet. Its carriers can pass to the other side, 1 to 2 nm away, so that reference isn't a bulk crystal's at a set Fermi level. The shift is the doped cell's barrier for electrons less the clean cell's, from the electrostatic potential at the deep atoms of each side, so that it includes any band bending in the first 1 to 2 nm. The barrier for holes changes by as much the other way. A barrier lies between the Fermi level and a band edge of bulk Si, and is negative where the Fermi level is in that band. Al was also tried as an interstitial, with DFT only where the potential put that near the lowest. Sites that replace different atoms are compared at the chemical potentials that the crystals Si and TiN set. It wasn't tried in place of Ti or N, where it may lie lower.", "warnings": ["HSE06 had a coarse k-mesh here, on which other contacts' shifts were up to about 0.1 eV off.", "Some of these results are doubtful; see the notes after them."], "dopant_density_in_1e14_per_cm2": 1.35, "segregation_energy_eV": {"from the interior of Si": {"r2SCAN": -1.72, "HSE06": -1.91}}, "electron_barrier_shift_eV": {"r2SCAN": 0.14, "HSE06": 0.19}, "lowest_site_at_the_interface": {"relaxed_in": "r2SCAN", "place": "the first atomic layer of Si", "sort": "in place of Si", "height_over_the_boundary_A": -0.9, "neighbours": "1 N at 1.97 Å, 3 Si at 2.46 to 2.77 Å and 4 Ti at 2.81 to 3.35 Å", "replaces_atom": 105}, "barriers_eV": {"r2SCAN": {"clean": {"for electrons": 0.54, "for holes": 0.24}, "doped": {"for electrons": 0.68, "for holes": 0.1}}, "HSE06": {"clean": {"for electrons": 0.68, "for holes": 0.47}, "doped": {"for electrons": 0.87, "for holes": 0.28}}}, "at_a_lower_density_in_r2SCAN": {"dopant_density_in_1e14_per_cm2": 0.67, "segregation_energy_eV": {"from the interior of Si": -1.71}, "electron_barrier_shift_eV": 0.08, "neighbours_at_the_interface": "1 N at 1.97 Å, 3 Si at 2.46 to 2.76 Å and 4 Ti at 2.81 to 3.35 Å"}, "sites": [{"relaxed_in": "r2SCAN", "place": "the interior of Si", "sort": "in place of Si", "height_over_the_boundary_A": -16.0, "neighbours": "4 Si at 2.43 Å", "replaces_atom": 54, "counts_as_the_interface": false, "energy_eV": {"r2SCAN": 1.72, "HSE06": 1.91}, "raises_the_upper_ends_levels_against_the_lowers_by_eV": {"r2SCAN": -0.27}}, {"relaxed_in": "r2SCAN", "place": "the seventh atomic layer of Si", "sort": "in place of Si", "height_over_the_boundary_A": -9.2, "neighbours": "4 Si at 2.42 to 2.43 Å", "replaces_atom": 69, "counts_as_the_interface": false, "energy_eV": {"r2SCAN": 1.66}, "raises_the_upper_ends_levels_against_the_lowers_by_eV": {"r2SCAN": -0.22}}, {"relaxed_in": "r2SCAN", "place": "the third atomic layer of Si", "sort": "in place of Si", "height_over_the_boundary_A": -3.5, "neighbours": "4 Si at 2.45 to 2.46 Å", "replaces_atom": 123, "counts_as_the_interface": true, "energy_eV": {"r2SCAN": 1.09, "HSE06": 1.17}, "electron_barrier_shift_eV": {"r2SCAN": 0.25, "HSE06": 0.41}}, {"relaxed_in": "r2SCAN", "place": "the second atomic layer of Si", "sort": "in place of Si", "height_over_the_boundary_A": -2.3, "neighbours": "4 Si at 2.44 to 2.48 Å", "replaces_atom": 109, "counts_as_the_interface": true, "energy_eV": {"r2SCAN": 0.89}, "electron_barrier_shift_eV": {"r2SCAN": 0.22}}, {"relaxed_in": "r2SCAN", "place": "the first atomic layer of Si", "sort": "in place of Si", "height_over_the_boundary_A": -1.2, "neighbours": "2 Si at 2.39 to 2.41 Å and 2 Ti at 2.82 to 2.88 Å", "replaces_atom": 120, "counts_as_the_interface": true, "energy_eV": {"r2SCAN": 0.78}, "electron_barrier_shift_eV": {"r2SCAN": 0.13}}, {"relaxed_in": "r2SCAN", "place": "the first atomic layer of Si", "sort": "in place of Si", "height_over_the_boundary_A": -1.0, "neighbours": "1 N at 2.15 Å, 3 Si at 2.37 to 2.68 Å and 2 Ti at 2.75 to 2.91 Å", "replaces_atom": 120, "moved_off_that_site_A": 0.4, "counts_as_the_interface": true, "energy_eV": {"r2SCAN": 0.79}, "electron_barrier_shift_eV": {"r2SCAN": 0.1}}, {"relaxed_in": "r2SCAN", "place": "the first atomic layer of Si", "sort": "in place of Si", "height_over_the_boundary_A": -0.9, "neighbours": "1 N at 1.97 Å, 3 Si at 2.46 to 2.77 Å and 4 Ti at 2.81 to 3.35 Å", "replaces_atom": 105, "counts_as_the_interface": true, "energy_eV": {"r2SCAN": 0.0, "HSE06": 0.0}, "electron_barrier_shift_eV": {"r2SCAN": 0.14, "HSE06": 0.19}}], "change_in_an_electrons_potential_energy": {"about": "In r²SCAN, with the dopant on that lowest site: the median over the other atoms in slices of 4 Å, against the deep atoms of Si.", "height_over_the_boundary_A": [-30, -26, -21, -18, -15, -11, -6, -3, 2, 6, 11, 15], "eV": [0.0, 0.0, 0.0, 0.0, 0.0, 0.0, 0.01, 0.01, -0.14, -0.14, -0.14, -0.14]}, "structures": {"about": "Cartesian positions in Å, both relaxed in r²SCAN. The doped one has the lowest site at the interface, and began from PET-MAD's relaxed structure. Atoms count from 1.", "cell": [[3.8496, 7.6993, 0.0], [-7.6993, 3.8496, 0.0], [0.0, 0.0, 61.0836]], "boundary_z": 38.74, "held_atoms": [1, 2, 9, 10, 17, 18, 25, 26, 33, 34, 41, 42, 43, 44, 45, 46, 47, 48, 49, 50, 180, 181, 182, 183, 190, 191, 192, 193, 200, 201, 202, 203, 210, 211, 212, 213, 220, 221, 222, 223, 230, 231, 232, 233, 240, 241, 242, 243, 250, 251, 252, 253], "clean": ["Si 1.914 4.133 7.873", "Si -3.861 3.785 9.159", "Si -3.861 5.714 10.517", "Si -1.936 1.902 11.876", "Si -1.936 3.827 13.236", "Si -3.861 11.524 14.596", "Si -0.011 1.899 15.957", "Si -1.936 9.599 17.317", "Si 1.914 7.982 7.873", "Si -3.861 7.634 9.159", "Si -3.861 9.564 10.517", "Si -1.936 5.752 11.876", "Si -1.936 7.677 13.236", "Si -0.011 3.824 14.596", "Si -0.011 5.749 15.957", "Si -5.786 5.750 17.317", "Si -1.936 4.133 7.873", "Si -3.861 11.484 9.159", "Si -0.011 1.864 10.517", "Si -1.936 9.601 11.876", "Si -5.786 3.827 13.236", "Si -0.011 7.674 14.596", "Si -0.011 9.599 15.957", "Si 1.914 5.750 17.317", "Si -1.936 7.982 7.873", "Si -0.011 3.785 9.159", "Si -0.011 5.714 10.518", "Si -5.786 5.752 11.876", "Si 1.914 3.827 13.236", "Si -3.861 3.824 14.596", "Si -3.861 5.749 15.957", "Si -1.936 1.900 17.317", "Si -5.786 4.133 7.873", "Si -0.011 7.634 9.159", "Si -0.011 9.563 10.517", "Si 1.914 5.752 11.876", "Si 1.914 7.677 13.236", "Si -3.861 7.674 14.596", "Si -3.861 9.599 15.957", "Si -1.936 5.750 17.317", "H 1.915 5.606 7.671", "H -5.786 7.416 6.500", "H -1.936 1.756 7.670", "H 1.914 7.415 6.500", "H -1.935 3.566 6.500", "H -1.937 5.606 7.671", "H -1.935 9.455 7.669", "H -1.936 7.415 6.500", "H -5.785 5.606 7.670", "H -5.785 3.566 6.500", "Si -5.786 3.825 18.677", "Si -0.011 7.674 20.039", "Si -0.011 9.599 21.399", "Si 1.915 5.751 22.760", "Si 1.915 7.676 24.121", "Si -3.861 7.675 25.482", "Si -3.862 9.599 26.844", "Si -1.931 5.741 28.196", "Si -1.934 7.659 29.558", "Si -0.016 3.816 30.934", "Si 1.914 3.825 18.678", "Si -3.861 3.825 20.038", "Si -3.861 5.749 21.398", "Si -1.936 1.901 22.760", "Si -1.936 3.825 24.122", "Si -3.859 11.525 25.483", "Si -0.005 1.902 26.842", "Si -1.939 9.595 28.207", "Si -5.783 3.824 29.566", "Si -0.009 7.675 30.918", "Si 1.913 7.675 18.677", "Si -3.861 7.674 20.038", "Si -3.861 9.600 21.397", "Si -1.937 5.749 22.760", "Si -1.938 7.676 24.118", "Si -0.008 3.824 25.478", "Si -0.011 5.751 26.834", "Si -5.781 5.755 28.209", "Si 1.908 3.840 29.565", "Si -3.853 3.817 30.923", "Si -1.936 3.825 18.677", "Si 3.838 7.675 20.037", "Si -0.012 1.901 21.398", "Si -1.937 9.600 22.758", "Si -5.787 3.825 24.118", "Si -0.014 7.677 25.477", "Si -0.017 9.600 26.839", "Si 1.908 5.758 28.200", "Si 1.912 7.689 29.554", "Si -3.861 7.680 30.913", "Si -1.936 7.675 18.678", "Si -0.011 3.826 20.038", "Si -0.011 5.750 21.400", "Si -5.786 5.750 22.758", "Si -5.783 7.674 24.118", "Si -3.864 3.826 25.480", "Si -3.860 5.749 26.842", "Si -1.937 1.904 28.191", "Si -1.932 3.818 29.560", "Si 3.833 7.691 30.916", "Si -0.006 5.750 32.273", "Si -5.789 5.695 33.697", "Si -5.741 7.621 35.017", "Si -3.733 3.901 36.482", "Si -2.963 5.871 37.786", "Si -0.008 9.591 32.292", "Si 1.953 5.672 33.599", "Si 1.962 7.546 34.968", "Si -3.819 7.685 36.459", "Si -4.519 9.461 37.886", "Si -3.897 5.752 32.265", "Si -1.945 1.863 33.666", "Si -1.974 3.901 34.882", "Si 3.793 7.596 36.510", "Si -0.721 1.951 37.392", "Si -3.832 9.616 32.261", "Si -1.969 5.829 33.581", "Si -1.963 7.769 34.954", "Si -0.063 3.838 36.191", "Si -0.361 5.757 37.490", "Si -0.013 1.894 32.314", "Si -1.927 9.694 33.662", "Si -5.761 3.837 35.187", "Si -0.009 7.681 36.215", "Si -3.103 1.850 37.394", "Ti -3.265 11.116 39.940", "N -3.273 6.156 39.576", "Ti -4.254 9.092 41.889", "N -4.216 4.264 41.935", "Ti -5.172 7.151 44.004", "N -1.339 10.040 44.079", "Ti -2.174 8.205 39.939", "N -2.282 3.321 39.925", "Ti -3.243 6.187 41.915", "N 0.590 9.084 41.991", "Ti -4.233 4.269 44.041", "N -0.373 7.150 44.073", "Ti 0.635 9.079 39.910", "N 0.604 4.201 39.901", "Ti -0.355 7.158 41.972", "N -0.377 2.329 41.990", "Ti -1.345 5.231 44.060", "N 2.508 8.107 44.085", "Ti 1.414 6.198 39.751", "N -6.136 5.215 39.842", "Ti 0.592 4.277 41.978", "N -3.269 11.005 41.937", "Ti -0.367 2.331 44.083", "N -4.231 9.076 44.028", "Ti -5.302 7.080 39.928", "N -1.349 10.057 39.869", "Ti -6.168 5.240 41.971", "N -2.304 8.118 41.919", "Ti -3.266 10.995 44.045", "N -3.260 6.191 44.039", "Ti -4.230 4.161 39.938", "N -0.396 7.240 39.908", "Ti -1.325 10.029 41.971", "N -1.330 5.224 41.949", "Ti -2.305 8.112 44.018", "N -2.299 3.304 44.088", "Ti -1.272 5.145 39.907", "N 2.490 8.087 39.914", "Ti -2.272 3.283 42.001", "N 1.547 6.181 41.914", "Ti 0.589 9.085 44.088", "N 0.589 4.263 44.076", "Ti -0.381 2.341 39.912", "N -4.165 9.104 39.673", "Ti 2.481 8.090 41.983", "N -5.184 7.148 41.913", "Ti 1.546 6.180 44.089", "N -6.149 5.225 44.077", "Ti -6.142 5.226 46.181", "N -2.302 8.113 46.146", "Ti -3.265 11.001 48.260", "N -3.265 6.190 48.271", "Ti -4.226 9.077 50.367", "N -4.226 4.264 50.373", "Ti -5.188 7.151 52.482", "N -1.338 10.038 52.482", "Ti -6.150 5.226 54.584", "N -2.300 8.113 54.584", "Ti -1.346 10.042 46.184", "N -1.339 5.227 46.161", "Ti -2.299 8.114 48.263", "N -2.303 3.304 48.284", "Ti -3.263 6.188 50.359", "N 0.586 9.075 50.373", "Ti -4.225 4.263 52.482", "N -0.376 7.151 52.482", "Ti -1.338 10.038 54.584", "N -1.338 5.226 54.584", "Ti -2.306 3.307 46.174", "N 1.550 6.188 46.165", "Ti 0.587 9.073 48.261", "N 0.589 4.264 48.280", "Ti -0.374 7.151 50.381", "N -0.375 2.339 50.373", "Ti -1.338 5.226 52.482", "N 2.512 8.113 52.482", "Ti -2.300 3.301 54.584", "N 1.549 6.188 54.584", "Ti 2.517 8.108 46.173", "N -5.186 7.152 46.142", "Ti 1.548 6.187 48.251", "N -6.147 5.226 48.279", "Ti 0.587 4.264 50.379", "N -3.262 11.000 50.373", "Ti -0.376 2.339 52.482", "N -4.225 9.076 52.482", "Ti 2.512 8.113 54.584", "N -5.188 7.151 54.584", "Ti -4.223 9.068 46.177", "N -4.225 4.265 46.152", "Ti -5.189 7.150 48.266", "N -1.340 10.038 48.279", "Ti -6.152 5.225 50.368", "N -2.301 8.113 50.373", "Ti -3.263 11.000 52.482", "N -3.263 6.188 52.482", "Ti -4.225 9.076 54.584", "N -4.225 4.264 54.584", "Ti -3.266 6.192 46.184", "N 0.586 9.075 46.175", "Ti -4.225 4.263 48.262", "N -0.379 7.150 48.282", "Ti -1.337 10.037 50.367", "N -1.339 5.226 50.372", "Ti -2.300 8.113 52.482", "N -2.300 3.301 52.482", "Ti -3.263 6.188 54.584", "N 0.587 9.076 54.584", "Ti -0.383 7.153 46.168", "N -0.375 2.338 46.175", "Ti -1.338 5.227 48.262", "N 2.513 8.112 48.284", "Ti -2.300 3.300 50.382", "N 1.549 6.188 50.369", "Ti 0.587 9.076 52.482", "N 0.587 4.263 52.482", "Ti -0.376 7.151 54.584", "N -0.376 2.339 54.584", "Ti 0.592 4.261 46.172", "N -3.265 10.998 46.151", "Ti -0.376 2.342 48.261", "N -4.224 9.073 48.274", "Ti 2.510 8.113 50.382", "N -5.187 7.150 50.374", "Ti 1.549 6.188 52.482", "N -6.150 5.226 52.482", "Ti 0.587 4.264 54.584", "N -3.263 11.000 54.584"], "doped": ["Si 1.914 4.133 7.829", "Si -3.861 3.785 9.114", "Si -3.864 5.714 10.474", "Si -1.940 1.901 11.834", "Si -1.942 3.825 13.195", "Si -3.868 11.521 14.557", "Si -0.020 1.897 15.918", "Si -1.946 9.596 17.280", "Si 1.914 7.982 7.828", "Si -3.861 7.634 9.114", "Si -3.864 9.563 10.474", "Si -1.940 5.750 11.834", "Si -1.942 7.675 13.195", "Si -0.018 3.822 14.557", "Si -0.020 5.746 15.918", "Si -5.795 5.746 17.280", "Si -1.936 4.133 7.829", "Si -3.861 11.484 9.114", "Si -0.014 1.864 10.474", "Si -1.940 9.600 11.834", "Si -5.792 3.825 13.195", "Si -0.018 7.672 14.557", "Si -0.020 9.596 15.918", "Si 1.904 5.746 17.280", "Si -1.936 7.982 7.828", "Si -0.011 3.785 9.114", "Si -0.014 5.714 10.474", "Si -5.789 5.750 11.834", "Si 1.908 3.825 13.195", "Si -3.868 3.822 14.557", "Si -3.870 5.747 15.918", "Si -1.946 1.896 17.280", "Si -5.786 4.133 7.828", "Si -0.011 7.634 9.114", "Si -0.014 9.563 10.474", "Si 1.910 5.750 11.834", "Si 1.908 7.675 13.195", "Si -3.868 7.672 14.557", "Si -3.870 9.596 15.918", "Si -1.946 5.746 17.280", "H 1.915 5.606 7.626", "H -5.786 7.416 6.456", "H -1.936 1.756 7.625", "H 1.914 7.415 6.455", "H -1.935 3.566 6.456", "H -1.937 5.606 7.626", "H -1.935 9.455 7.624", "H -1.936 7.415 6.455", "H -5.785 5.606 7.626", "H -5.785 3.566 6.456", "Si -5.798 3.821 18.641", "Si -0.024 7.670 20.003", "Si -0.026 9.594 21.365", "Si 1.898 5.745 22.727", "Si 1.896 7.670 24.089", "Si -3.879 7.669 25.451", "Si -3.884 9.593 26.814", "Si -1.951 5.735 28.168", "Si -1.958 7.654 29.530", "Si -0.043 3.811 30.911", "Si 1.902 3.821 18.641", "Si -3.873 3.820 20.002", "Si -3.876 5.744 21.364", "Si -1.952 1.895 22.727", "Si -1.955 3.819 24.090", "Si -3.878 11.518 25.451", "Si -0.027 1.894 26.812", "Si -1.962 9.589 28.178", "Si -5.806 3.818 29.539", "Si -0.036 7.671 30.895", "Si 1.901 7.671 18.641", "Si -3.874 7.670 20.003", "Si -3.876 9.595 21.364", "Si -1.953 5.744 22.727", "Si -1.956 7.670 24.086", "Si -0.027 3.817 25.447", "Si -0.031 5.744 26.804", "Si -5.804 5.748 28.181", "Si 1.881 3.831 29.539", "Si -3.875 3.809 30.896", "Si -1.948 3.821 18.641", "Si 3.825 7.671 20.002", "Si -0.027 1.896 21.364", "Si -1.953 9.594 22.725", "Si -5.805 3.819 24.087", "Si -0.032 7.670 25.447", "Si -0.038 9.593 26.810", "Si 1.886 5.750 28.172", "Si 1.887 7.679 29.530", "Si -3.886 7.666 30.885", "Si -1.948 7.671 18.642", "Si -0.024 3.821 20.003", "Si -0.026 5.745 21.366", "Si -5.801 5.744 22.725", "Si -5.802 7.668 24.086", "Si -3.883 3.820 25.450", "Si -3.881 5.744 26.814", "Si -1.959 1.895 28.163", "Si -1.955 3.810 29.532", "Si 3.810 7.682 30.890", "Si -0.048 5.748 32.253", "Si -5.812 5.678 33.670", "Si -5.783 7.618 34.966", "Si -3.812 3.843 36.476", "Al -3.009 5.865 37.777", "Si -0.028 9.588 32.271", "Si 1.917 5.668 33.558", "Si 1.926 7.542 34.930", "Si -3.907 7.718 36.428", "Si -4.538 9.494 37.856", "Si -3.919 5.738 32.243", "Si -1.962 1.870 33.649", "Si -2.021 3.894 34.901", "Si 3.756 7.609 36.479", "Si -0.756 1.948 37.377", "Si -3.860 9.601 32.228", "Si -2.005 5.818 33.583", "Si -2.012 7.766 34.954", "Si -0.074 3.832 36.180", "Si -0.256 5.731 37.513", "Si -0.036 1.887 32.289", "Si -1.957 9.671 33.630", "Si -5.798 3.806 35.149", "Si -0.035 7.636 36.194", "Si -3.140 1.806 37.366", "Ti -3.255 11.120 39.931", "N -3.271 6.165 39.705", "Ti -4.263 9.102 41.872", "N -4.218 4.270 41.933", "Ti -5.170 7.156 44.010", "N -1.340 10.046 44.075", "Ti -2.182 8.190 39.934", "N -2.285 3.325 39.921", "Ti -3.242 6.194 41.897", "N 0.588 9.091 41.982", "Ti -4.234 4.274 44.042", "N -0.376 7.157 44.069", "Ti 0.625 9.087 39.898", "N 0.607 4.203 39.898", "Ti -0.347 7.153 41.968", "N -0.379 2.336 41.980", "Ti -1.351 5.239 44.066", "N 2.508 8.114 44.080", "Ti 1.433 6.204 39.770", "N -6.140 5.223 39.843", "Ti 0.582 4.283 41.969", "N -3.269 11.010 41.929", "Ti -0.369 2.338 44.080", "N -4.230 9.081 44.025", "Ti -5.278 7.071 39.923", "N -1.356 10.060 39.864", "Ti -6.168 5.247 41.966", "N -2.305 8.124 41.917", "Ti -3.268 10.999 44.037", "N -3.262 6.195 44.043", "Ti -4.220 4.172 39.927", "N -0.394 7.238 39.911", "Ti -1.326 10.030 41.967", "N -1.331 5.231 41.954", "Ti -2.311 8.121 44.023", "N -2.301 3.309 44.086", "Ti -1.295 5.184 39.893", "N 2.491 8.093 39.915", "Ti -2.273 3.295 41.995", "N 1.545 6.187 41.923", "Ti 0.584 9.088 44.082", "N 0.588 4.267 44.069", "Ti -0.387 2.360 39.898", "N -4.181 9.119 39.649", "Ti 2.482 8.106 41.976", "N -5.185 7.153 41.911", "Ti 1.551 6.183 44.088", "N -6.150 5.230 44.074", "Ti -6.143 5.228 46.178", "N -2.303 8.117 46.146", "Ti -3.264 11.003 48.260", "N -3.265 6.193 48.272", "Ti -4.226 9.079 50.366", "N -4.226 4.265 50.372", "Ti -5.188 7.151 52.482", "N -1.338 10.038 52.482", "Ti -6.150 5.226 54.584", "N -2.300 8.113 54.584", "Ti -1.347 10.046 46.179", "N -1.341 5.231 46.162", "Ti -2.301 8.115 48.259", "N -2.303 3.305 48.283", "Ti -3.263 6.189 50.364", "N 0.586 9.077 50.373", "Ti -4.225 4.263 52.482", "N -0.376 7.151 52.482", "Ti -1.338 10.038 54.584", "N -1.338 5.226 54.584", "Ti -2.309 3.310 46.172", "N 1.550 6.193 46.162", "Ti 0.586 9.075 48.261", "N 0.589 4.266 48.280", "Ti -0.374 7.152 50.381", "N -0.375 2.341 50.372", "Ti -1.338 5.226 52.482", "N 2.512 8.113 52.482", "Ti -2.300 3.301 54.584", "N 1.549 6.188 54.584", "Ti 2.518 8.114 46.170", "N -5.187 7.156 46.142", "Ti 1.546 6.189 48.246", "N -6.149 5.229 48.277", "Ti 0.586 4.266 50.380", "N -3.262 11.002 50.373", "Ti -0.376 2.339 52.482", "N -4.225 9.076 52.482", "Ti 2.512 8.113 54.584", "N -5.188 7.151 54.584", "Ti -4.224 9.075 46.178", "N -4.226 4.269 46.151", "Ti -5.189 7.153 48.262", "N -1.341 10.041 48.277", "Ti -6.152 5.227 50.366", "N -2.301 8.115 50.371", "Ti -3.263 11.000 52.482", "N -3.263 6.188 52.482", "Ti -4.225 9.076 54.584", "N -4.225 4.264 54.584", "Ti -3.267 6.195 46.179", "N 0.585 9.079 46.172", "Ti -4.225 4.268 48.260", "N -0.379 7.153 48.281", "Ti -1.337 10.039 50.366", "N -1.339 5.227 50.370", "Ti -2.300 8.113 52.482", "N -2.300 3.301 52.482", "Ti -3.263 6.188 54.584", "N 0.587 9.076 54.584", "Ti -0.383 7.158 46.165", "N -0.376 2.342 46.172", "Ti -1.338 5.230 48.257", "N 2.513 8.115 48.282", "Ti -2.300 3.301 50.381", "N 1.549 6.190 50.367", "Ti 0.587 9.076 52.482", "N 0.587 4.263 52.482", "Ti -0.376 7.151 54.584", "N -0.376 2.339 54.584", "Ti 0.590 4.263 46.166", "N -3.266 11.002 46.148", "Ti -0.376 2.346 48.259", "N -4.224 9.077 48.273", "Ti 2.509 8.114 50.380", "N -5.188 7.152 50.373", "Ti 1.549 6.188 52.482", "N -6.150 5.226 52.482", "Ti 0.587 4.264 54.584", "N -3.263 11.000 54.584"]}, "notes_on_the_results": {"warnings": ["On some of the other sites r²SCAN's Fermi level reaches a band edge, which limits their shifts."]}, "run_times": ["r²SCAN relaxation in our DFT code, 22 runs (253 to 254 atoms): 700 to 1,295 s each on 16 vCPUs (AMD EPYC).", "search of the dopant's sites with the learned potential PET-MAD (253 atoms): 687 s on 16 vCPUs (Intel Xeon).", "r²SCAN single point in our DFT code, 9 runs (2 to 253 atoms): 3 to 193 s each on 16 vCPUs (AMD EPYC).", "r²SCAN single point in our DFT code, 13 runs (253 to 506 atoms): 388 to 1,017 s each on 32 vCPUs (AMD EPYC).", "HSE06 single point in our DFT code, 8 runs (253 atoms): 324 to 389 s each on 32 vCPUs (AMD EPYC).", "r²SCAN relaxation in our DFT code, 3 runs (506 atoms): 818 to 978 s each on 32 vCPUs (AMD EPYC).", "run in our DFT code that needed a larger machine (506 atoms): 1,026 s on 32 vCPUs (AMD EPYC).", "run in our DFT code that needed a larger machine (506 atoms): 870 s on 60 vCPUs (AMD EPYC).", "r²SCAN single point in our DFT code (506 atoms): 1,061 s on 60 vCPUs (Intel Xeon).", "r²SCAN band edges of a bulk crystal in our DFT code, 2 runs (2 atoms): 5 s each on 16 vCPUs (AMD EPYC).", "HSE06 band edges of a bulk crystal in our DFT code (2 atoms): 7 s on 16 vCPUs (AMD EPYC)."]}